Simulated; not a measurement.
{"formula": "MgRh2Bi4", "space_group": "R-3m", "property": "Bader charges", "method": {"name": "r²SCAN+rVV10, with Bader's analysis of the density", "program": "our DFT code", "known_error": "In our tests on over 100 crystals, our DFT code's and VASP's mean charges of an element differed by 0.01 e in the median, and by about 0.3 e at most, in perchlorates, where our DFT code's match a calculation with all the electrons."}, "notes": ["Sites are numbered by element in the order of the structure's list, and are given only where an element's atoms differ by 0.05 e or more.", "A Bader charge is not an oxidation state: in a salt it's usually smaller, and in an alloy it also counts how the atoms share the space.", "Our own script averages the atoms' charges, and gives any maximum of the density on a bond between two like atoms of a non-metal or metalloid to those atoms.", "Electrons between the atoms, as in an electride, count as an atom's unless the density has a maximum there.", "The values leave out spin–orbit coupling."], "structure": {"cell": {"a": 4.509, "c": 28.694}, "sites": [["Mg", "3a", 0, 0, 0], ["Rh", "6c", 0, 0, 0.0948], ["Bi", "6c", 0, 0, 0.2028], ["Bi", "6c", 0, 0, 0.3883]], "relaxed_in": "r²SCAN+rVV10", "starting_structure": "a calculated one from the Alexandria database"}, "values": {"mean_charges_e": {"Mg": 1.54, "Rh": -0.79, "Bi": 0.01}, "charges_of_unlike_sites_e": {"Bi1": 0.34, "Bi2": -0.32}, "mean_basin_volumes_Å3": {"Mg": 6.9, "Rh": 21.7, "Bi": 29.5}}, "ground_state": {"method": "r²SCAN+rVV10", "program": "our DFT code", "energy_above_hull_meV_per_atom": 54, "magnetic_order": "none"}, "run_times": {"this_property": ["Our DFT code, r²SCAN+rVV10 single point with Bader charges (7 atoms, 578 k-points): 29 s on 4 vCPUs (AMD EPYC)."]}}